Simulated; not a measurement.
{"formula": "Pu3TeCl7", "space_group": "P3m1", "property": "effective masses", "method": {"name": "r²SCAN+rVV10 without spin–orbit coupling or phonons, as the bare bands' conductivity masses, averaged over each edge's carriers at 300 K", "program": "The DFT code and BoltzTraP2 26.3.1"}, "notes": ["A carrier's mass is the harmonic mean over directions.", "The distance to the next band is the least at one k-point, among the states within 0.1 eV of the edge.", "A density-of-states mass is that of one band with both spins which would hold as many carriers.", "The moments are held in their order, which a real crystal may have lost at 300 K. Another order, even of nearly the same energy, can halve or double a heavy mass.", "Values are capped at 50 mₑ. A heavier mass is only rough, and the interpolation's noise can make it far too light.", "In reality an actinide's 5f bands are much changed by spin–orbit coupling and by correlation, which are left out, so the figures for any edge that is made of them are only a rough guide.", "The remaining notes are on the crystal's structure and ground state.", "A partly filled 5f shell has several states in r²SCAN, and a calculation can end in one that is up to 0.1 eV per atom above the lowest, with another gap and another ranking of the magnetic orders.", "r²SCAN puts the filled 5f levels of plutonium too high and the empty ones too low, so the real gap may be much wider than r²SCAN's, as it was by 1.5 to 2 eV in our tests of three dioxides.", "With spin–orbit coupling a gap in r²SCAN+rVV10 is usually too narrow, so it needn't be nearer the real one than the gap without.", "r²SCAN+rVV10 can choose the wrong magnetic order, or give one to a crystal that really has none."], "caution": "Some of these results are doubtful; see the notes after them.", "structure": {"cell": {"a": 8.429, "c": 6.17}, "sites": [["Pu", "3d", 0.1654, 0.8346, 0], ["Te", "1a", 0, 0, 0.3005], ["Cl", "1b", "1/3", "2/3", 0.757], ["Cl", "3d", 0.4829, 0.5171, 0.2297], ["Cl", "3d", 0.8397, 0.1603, 0.7846]], "relaxed_in": "r²SCAN+rVV10", "starting_structure": "a calculated one from the Alexandria database"}, "values": {"electron_mass_mₑ": 30, "electron_masses_by_direction_mₑ": {"in the ab plane": 26, "along c": 41}, "electron_density_of_states_mass_mₑ": 13, "effective_density_of_conduction_states_at_300_K_per_cm3": 1.2e+21, "conduction_bottom_at": "H", "distance_to_the_next_conduction_band_of_its_spin_eV": 0.0, "distance_to_the_conduction_bottom_of_the_other_spin_eV": 1.64, "hole_mass_mₑ": "over 50", "hole_masses_by_direction_mₑ": {"in the ab plane": "over 50", "along c": "over 50"}, "hole_density_of_states_mass_mₑ": 26, "effective_density_of_valence_states_at_300_K_per_cm3": 3.3e+21, "valence_top_at": "A", "distance_to_the_next_valence_band_of_its_spin_eV": 0.0, "distance_to_the_valence_top_of_the_other_spin_eV": 0.94}, "ground_state": {"method": "r²SCAN+rVV10", "program": "dft", "energy_above_hull_meV_per_atom": 133, "magnetic_order": "ferromagnetic", "kind_of_order_is_decided_in_this_method": false}, "notes_on_the_results": {"notes": ["Holes, whose edge lies at A: 130 mₑ in the ab plane and 380 along c, with a harmonic mean of 170. Their density-of-states mass, that of one band with both spins which would hold as many carriers as all their valleys do, is 25.8 mₑ. At the edge's own wavevector, the next band of its spin lies 0.02 eV lower. Among the states within 0.1 eV of the edge, that vertical distance falls to zero. The other spin's edge lies about 0.94 eV lower.", "The gap of these bands, 0.94 eV, is well under HSE06's, 2.72, so their edges may be other states than the real ones, or have other shapes.", "The remaining notes are on the crystal's structure and ground state.", "The ground state's moments on plutonium are the spins alone, without the orbital moments that spin–orbit coupling brings. The real moments on plutonium, and their order, may be quite different, or they may vanish.", "The magnetic order is undecided, since the lowest states are too close to rank with confidence."], "on_the_method": {"known_error": "We have no test on magnets or on bands as narrow as its electrons' and holes', whose masses depend strongly on the functional, and whose real carriers often hop as small polarons."}}, "run_times": {"this_property": ["r²SCAN+rVV10 single point with band energies, 4 runs (11 atoms, 150 k-points, spin-polarised): from 2.6 min (bands at 26 k-points) to 5.7 min (bands at 320 k-points) on 16 vCPUs (Intel Xeon), summing to 16 min.", "BoltzTraP2, band interpolation and Boltzmann transport (11 atoms, 15 bands, 53 irreducible k-points): 5 s on 4 vCPUs (AMD EPYC).", "Together these used 4.3 vCPU-hours."]}}